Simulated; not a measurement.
{"formula": "Al2VS4", "space_group": "C2/m", "property": "relaxed structure and formation energy", "method": {"name": "r²SCAN", "program": "dft", "known_error": "On compounds other than oxides and halides in our tests, it missed measured formation enthalpies by 0.06 eV per atom and volumes by 1.6% on average. Its competing phases and elements may have used any of our builds. Put on one zero, their energies agreed within 0.13 meV per atom in nine of ten, but about one magnetic run in fifty ended in another state."}, "notes": ["A learned potential took the relaxation's first steps, and DFT finished it. No distortion of lower symmetry was looked for, except any that an order of spins or orbitals brings, so the crystal may be unstable against one.", "The hull is built from a list of measured and predicted phases of these elements, in the same method. Most of those were relaxed by a learned potential and then loosely by DFT, which in a few left the potential's cell as it was.", "In our tests the cohesive energies of 22 transition metals missed by 0.4 eV per atom on average, and a compound carries its elements' errors in proportion.", "A label such as S1 counts that element's sites, in the structure's order.", "The formation energy is relative to fcc Al, bcc V and orthorhombic S₈.", "Its gap is called direct or indirect in the zone of the magnetic cell, which is twice as large as the crystal's primitive cell and folds its bands.", "r²SCAN can choose the wrong magnetic order, or give one to a crystal that really has none."], "caution": "Some of these results are doubtful; see the notes after them.", "structure": {"cell": {"a": 12.781, "b": 3.494, "c": 6.019, "beta": 116.02}, "sites": [["Al", "4i", 0.2664, 0, 0.2846], ["V", "2a", 0, 0, 0], ["S", "4i", 0.1273, 0, 0.4543], ["S", "4i", 0.3604, 0, 0.0177]], "relaxed_in": "r²SCAN", "before_relaxation": {"source": "a calculated one from the Alexandria database", "space_group": "C2/m", "cell": {"a": 12.65, "b": 3.543, "c": 6.029, "beta": 115.77}, "sites": [["Al", "4i", 0.2672, 0, 0.287], ["V", "2a", 0, 0, 0], ["S", "4i", 0.1256, 0, 0.4528], ["S", "4i", 0.3618, 0, 0.0172]]}}, "values": {"formation_energy_eV_per_atom": -1.245, "energy_above_hull_meV_per_atom": 20, "cohesive_energy_eV_per_atom": 4.63, "band_gap_eV": 1.66, "gap_is_direct": false, "least_direct_gap_eV": 1.82, "density_g_per_cm3": 3.21, "volume_Å3_per_atom": 17.26, "magnetic_order": "antiferromagnetic", "kind_of_order_is_decided_in_this_method": true, "net_moment_μB_per_formula_unit": 0.0, "dimensions_of_bonding": 3, "is_polar": false, "nearest_neighbours_Å": {"Al–S": 2.34, "V–S": 2.49}, "neighbours": {"Al": "6 S at 2.34 to 2.53 Å [AlS₆ octahedron, angles 82 to 98°]", "V": "6 S (2 at 2.49 and 4 at 2.53 Å) [VS₆ octahedron, angles 85 to 95°]", "S1": "3 Al (2 at 2.34 and 1 at 2.41 Å) and 1 V at 2.49 Å", "S2": "3 Al (1 at 2.39 and 2 at 2.53 Å) and 2 V at 2.53 Å"}, "shortest_distances_of_other_pairs_Å": {"Al–V": 3.07, "Al–Al": 3.3, "V–V": 3.49}, "lowest_mixture_of_other_formulas": [{"formula": "Al2S3", "space_group": "I4_1/amd", "share_of_atoms": 0.714, "formation_energy_eV_per_atom": -1.244, "structure_is_from": "the Materials Project"}, {"formula": "VS", "space_group": "P6_3/mmc", "share_of_atoms": 0.286, "formation_energy_eV_per_atom": -1.319, "structure_is_from": "the Materials Project"}], "energy_above_that_mixture_meV_per_atom": 20}, "notes_on_the_results": {"notes": ["Through its 6 S, Al shares a face with 1 V, edges with 6 Al, and corners with 6 V. Through its 6 S, V shares faces with 2 Al, edges with 2 V, and corners with 12 Al.", "Another structure of this formula, one built by analogy with a form of MnAl₂S₄, in space group Imma, lies 59 meV per atom above the crystal.", "Without a U, the gap in r²SCAN of a compound with moments on an open d shell can be several times too narrow."]}, "run_times": {"relaxation_and_ground_state": ["The learned potential PET-OMat, first guess at the structure, which DFT may not use (7 atoms): 7 s on 4 vCPUs (AMD EPYC).", "r²SCAN single point, 9 runs: from 6 s (7 atoms, 160 k-points, light settings) to 16 s (7 atoms, 324 k-points, spin-polarised) on 4 vCPUs, summing to 89 s.", "r²SCAN single point, 8 runs (spin-polarised): from 4 s (14 atoms, 100 k-points, light settings) to 18 s (28 atoms, 50 k-points, light settings) on 16 vCPUs, summing to 77 s.", "r²SCAN relaxation, 2 runs (spin-polarised): 10 s (7 atoms, 160 k-points, 7 steps) and 10 s (14 atoms, 48 k-points, 5 steps) on 16 vCPUs (AMD EPYC).", "r²SCAN single point with band energies, 3 runs (14 atoms, 180 k-points, spin-polarised): from 13 s (bands at 60 k-points) to 20 s (bands at 96 k-points) on 16 vCPUs (AMD EPYC), summing to 49 s.", "Together these used 45 vCPU-minutes."]}}